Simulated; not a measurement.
{"material": "amorphous Pd₈₁Si₁₄Cu₅", "nominal_atomic_percent": {"Cu": 5.0, "Pd": 81.0, "Si": 14.0}, "how_its_cells_were_made": "The learned potential PET-MAD-S 1.6 cooled 6 melts of about 100 atoms (starting temperature 1800 to 1900 K) at 20 to 21 K/ps, with its pressure corrected to DFT's, to 45% of their starting temperature, and then to 300 K in a few ps. VASP, in r²SCAN at one k-point, without spin, then relaxed each glass's atoms and volume at 0 K. So fast a quench leaves more disorder than a real glass has, and the composition may really crystallise or unmix.", "cell": "Number 2 of 6. One cell's values scatter about the glass's.", "atoms_in_the_cell": {"Cu": 6, "Pd": 82, "Si": 14}, "structure": {"method": "A learned potential's quench, relaxed in r²SCAN by VASP.", "cubic_cell_side_angstrom": 11.459, "positions_angstrom": {"Cu": [[3.15, 3.13, 10.32], [2.77, 2.1, 8.21], [10.69, 3.52, 10.31], [1.67, 7.66, 5.78], [10.32, 7.54, 5.85], [0.07, 9.46, 4.97]], "Pd": [[10.92, 1.43, 2.15], [3.28, 2.98, 3.54], [1.41, 7.05, 9.14], [4.7, 4.34, 5.69], [7.38, 4.79, 1.53], [9.24, 9.81, 6.49], [6.07, 11.43, 2.15], [9.32, 5.2, 5.71], [0.47, 0.28, 6.54], [3.65, 8.45, 7.69], [4.15, 7.32, 5.04], [0.85, 4.42, 2.49], [1.23, 11.41, 3.91], [9.28, 1.34, 11.24], [5.16, 8.15, 10.14], [5.76, 2.0, 4.03], [4.72, 3.94, 8.4], [9.43, 8.13, 1.21], [9.26, 8.84, 3.87], [4.76, 10.76, 11.24], [7.93, 2.15, 2.3], [5.49, 3.93, 11.06], [2.21, 8.91, 3.34], [6.79, 5.96, 9.66], [9.83, 3.27, 3.86], [9.75, 6.09, 10.82], [0.94, 8.04, 0.92], [8.14, 3.78, 10.55], [8.78, 10.99, 1.95], [7.27, 4.35, 7.33], [4.97, 1.12, 9.21], [3.05, 5.87, 7.33], [1.1, 2.6, 0.29], [4.33, 8.86, 1.61], [7.1, 8.27, 5.45], [2.28, 10.73, 1.3], [3.76, 0.23, 3.41], [5.22, 6.38, 0.75], [8.35, 8.32, 9.93], [9.25, 6.0, 3.08], [0.4, 9.06, 7.53], [6.9, 9.15, 0.72], [6.67, 9.12, 7.95], [6.77, 7.25, 2.87], [3.59, 5.72, 10.05], [7.26, 4.29, 4.23], [11.22, 9.93, 2.35], [7.45, 0.26, 7.55], [0.31, 1.62, 9.02], [8.43, 7.09, 7.52], [3.29, 4.24, 1.13], [2.75, 11.06, 7.98], [1.1, 5.41, 11.36], [4.91, 5.16, 3.14], [2.54, 9.36, 10.2], [9.95, 3.91, 1.2], [5.66, 2.06, 6.72], [7.27, 10.88, 10.08], [0.39, 5.74, 6.86], [8.19, 2.24, 5.7], [10.86, 2.98, 6.67], [3.17, 1.24, 5.78], [9.86, 10.99, 8.91], [5.08, 10.86, 6.55], [0.22, 7.08, 3.63], [0.81, 2.43, 4.43], [2.5, 0.67, 10.44], [9.79, 4.89, 8.42], [1.29, 4.2, 8.92], [9.03, 2.24, 8.55], [4.01, 1.64, 1.04], [7.28, 11.21, 4.77], [2.8, 6.6, 2.23], [2.69, 9.95, 5.63], [2.3, 5.43, 4.61], [11.03, 8.82, 10.21], [6.59, 1.6, 11.46], [9.98, 0.25, 4.43], [5.1, 9.56, 4.11], [2.09, 3.56, 6.41], [0.01, 11.29, 11.4], [5.65, 6.58, 7.3]], "Si": [[9.66, 0.75, 6.71], [5.65, 3.13, 1.94], [7.53, 6.84, 0.25], [10.95, 6.16, 1.45], [6.72, 2.68, 9.0], [4.8, 10.16, 8.92], [11.45, 4.79, 4.71], [7.19, 9.56, 3.1], [9.25, 10.24, 11.24], [6.2, 6.14, 5.06], [3.11, 7.47, 0.04], [1.88, 1.52, 2.24], [10.55, 7.16, 8.54], [0.77, 10.75, 9.2]]}}, "density": {"method": "The volume that VASP's r²SCAN gave after the learned potential's quench.", "known_error": "Against 31 measured amorphous metals it was 3% high on average, and its root-mean-square error in a change was 9%.", "g_per_cm3": 10.5}, "resistivity": {"method": "Calculated by the Kubo–Greenwood formula, in r²SCAN without spin, by our plane-wave PAW DFT code, at 500 eV on a shifted 3×3×3 mesh. The formula's delta function is broadened to a half-width of 0.1 eV at 1/e of its height. The conductivity is averaged over the axes. The structure is VASP's relaxed one, with no thermal motion, so the temperature enters only by the Fermi function. Spin–orbit coupling, localisation beyond the cell, and a real sample's impurities, voids and surfaces are left out.", "known_error": "It narrowly missed our bar on 93 measured amorphous metals with under 40% of Mn, Fe and Co. It was about 10% low on average, and the root-mean-square error of the logarithm was 26% (32% among films), against 53% for one constant. By a split made afterwards, the 71 that are based on transition metals give 21% against 28%, with 83% of clearly different pairs in the right order, where our bar is 85%. All ten that measure over 300 µΩ cm came out at 0.4 to 0.7 of that. Only one of the 93 held nitrogen, and none was a boride or phosphide of an early transition metal.", "cautions": ["Some of these results are doubtful; see the notes after them."], "at_300_k_microohm_cm": 78.3, "at_other_broadenings_microohm_cm": {"0.05 eV": 76.8, "0.2 eV": 103.0, "0.4 eV": 140.0}, "notes_on_the_results": {"cautions": ["In this cell, the program found no broadening at which the conductivity is level at 300 K.", "Halving or doubling the broadening changes it by over a fifth, so it isn't converged.", "Among the 16 checked alloys that were calculated at under 100 µΩ cm, one constant did nearly as well as this method (27% against 24%), and so good a conductor can need a larger cell."]}}, "density_of_states": {"method": "Our sums over the same levels, in r²SCAN without spin, by our plane-wave PAW DFT code, each broadened by exp(−x²/s²) with s = 0.15 eV, and counting both spins.", "known_error": "It wasn't checked against measurements. A measured Sommerfeld coefficient is larger than the bare one, by the electrons' coupling to vibrations and spins.", "at_the_fermi_level_per_ev_and_atom": 0.47}, "run_times": ["r²SCAN ground state and Kubo–Greenwood sums in our DFT code (102 atoms): 311 s on 16 vCPUs (AMD EPYC)."]}